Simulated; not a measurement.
{"formula": "C5H5N5O2", "space_group": "P-1", "property": "effective masses", "method": {"name": "r²SCAN+rVV10 without spin–orbit coupling or phonons, as the bare bands' conductivity masses, averaged over each edge's carriers at 300 K", "program": "The DFT code and BoltzTraP2 26.3.1"}, "notes": ["A carrier's mass is the harmonic mean over directions.", "The distance to the next band is the least at one k-point, among the states within 0.1 eV of the edge.", "A density-of-states mass gives the effective density of states at 300 K, and can lie under the conductivity mass where a band isn't parabolic.", "Coordinates of k are in the reciprocal axes of the conventional cell."], "caution": "The crystal's structure or ground state is in some doubt; see the notes after the results.", "values": {"electron_mass_mₑ": 11, "electron_masses_by_direction_mₑ": {"at 4° from b": 5.6, "at 23° from a": 14, "at 5° from the normal to the ab plane": 32}, "electron_density_of_states_mass_mₑ": 7.7, "effective_density_of_conduction_states_at_300_K_per_cm3": 5.4e+20, "conduction_bottom_at": "zone-boundary point k = (0.5, 0.5, 0.5)", "distance_to_the_next_conduction_band_eV": 0.1, "hole_mass_mₑ": 11, "hole_masses_by_direction_mₑ": {"at 6° from b": 5.2, "at 2° from the normal to the bc plane": 17, "at 6° from c": 32}, "hole_density_of_states_mass_mₑ": 7.9, "effective_density_of_valence_states_at_300_K_per_cm3": 5.5e+20, "valence_top_at": "zone-boundary point k = (0, 0.5, 0)", "distance_to_the_next_valence_band_eV": 0.06}, "structure": {"cell": {"a": 6.8, "b": 9.769, "c": 11.284, "alpha": 89.65, "beta": 71.18, "gamma": 69.4}, "sites": [["C", "2i", 0.201, 0.3376, 0.0712], ["C", "2i", 0.2334, 0.8336, 0.3461], ["C", "2i", 0.2257, 0.1235, 0.9285], ["C", "2i", 0.238, 0.6205, 0.482], ["C", "2i", 0.2358, 0.0829, 0.116], ["C", "2i", 0.2567, 0.9756, 0.9449], ["C", "2i", 0.2632, 0.474, 0.4539], ["C", "2i", 0.2668, 0.58, 0.2871], ["C", "2i", 0.2695, 0.3614, 0.534], ["C", "2i", 0.2789, 0.8612, 0.859], ["H", "2i", 0.0427, 0.4193, 0.0725], ["H", "2i", 0.0739, 0.9158, 0.4037], ["H", "2i", 0.2143, 0.3434, 0.1645], ["H", "2i", 0.2307, 0.1046, 0.211], ["H", "2i", 0.2521, 0.8391, 0.2468], ["H", "2i", 0.2452, 0.3732, 0.6338], ["H", "2i", 0.2667, 0.8717, 0.7657], ["H", "2i", 0.2741, 0.6013, 0.192], ["H", "2i", 0.3372, 0.3584, 0.0012], ["H", "2i", 0.3677, 0.8539, 0.3659], ["O", "2i", 0.185, 0.8249, 0.6018], ["O", "2i", 0.1873, 0.3271, 0.8264], ["O", "2i", 0.2109, 0.6195, 0.6859], ["O", "2i", 0.2177, 0.1226, 0.7308], ["N", "2i", 0.2098, 0.692, 0.5947], ["N", "2i", 0.2092, 0.1947, 0.8241], ["N", "2i", 0.2135, 0.1896, 0.0405], ["N", "2i", 0.242, 0.6858, 0.3721], ["N", "2i", 0.2624, 0.9538, 0.0634], ["N", "2i", 0.2802, 0.4524, 0.3313], ["N", "2i", 0.2917, 0.2338, 0.4847], ["N", "2i", 0.2956, 0.7344, 0.9011], ["N", "2i", 0.3098, 0.6259, 0.9396], ["N", "2i", 0.3113, 0.1247, 0.4401]], "relaxed_in": "r²SCAN+rVV10", "starting_structure": "a measured one from the Crystallography Open Database"}, "ground_state": {"method": "r²SCAN+rVV10", "program": "dft", "energy_above_hull_meV_per_atom": 483, "magnetic_order": "none"}, "notes_on_the_results": {"notes": ["The remaining notes are on the crystal's structure and ground state.", "Its volume ends 7% smaller than in the measured structure from which it began. The calculation leaves out thermal and zero-point expansion.", "In our tests on crystals of molecules, so narrow a gap in r²SCAN+rVV10 was typically 25 to 40% narrower than HSE06's, which may itself be too narrow."], "on_the_method": {"known_error": "We have no test on crystals of molecules or on bands as narrow as its electrons' and holes', whose masses depend strongly on the functional, and whose real carriers often hop as small polarons."}}, "run_times": {"this_property": ["r²SCAN+rVV10 single point with band energies, 5 runs (68 atoms, 16 k-points): from 7 s (bands at 1 k-point) to 1.8 min (bands at 320 k-points) on 16 vCPUs, summing to 4.2 min.", "BoltzTraP2, band interpolation and Boltzmann transport (68 atoms, 8 bands, 288 irreducible k-points): 3 s on 4 vCPUs (Intel Xeon).", "Together these used 67 vCPU-minutes."]}}